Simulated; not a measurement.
{"material": "amorphous Mo₅₆Ni₃₂Nb₁₂", "nominal_atomic_percent": {"Mo": 56.0, "Nb": 12.0, "Ni": 32.0}, "how_its_cells_were_made": "The learned potential PET-MAD-S 1.6 cooled 6 melts of about 100 atoms (starting temperature 2000 to 2400 K) at 15 to 150 K/ps, with its pressure corrected to DFT's, to 45% of their starting temperature, and then to 300 K in a few ps. VASP, in r²SCAN at one k-point, without spin, then relaxed each glass's atoms and volume at 0 K. So fast a quench leaves more disorder than a real glass has, and the composition may really crystallise or unmix.", "cell": "Number 3 of 6. One cell's values scatter about the glass's.", "atoms_in_the_cell": {"Mo": 56, "Nb": 12, "Ni": 32}, "structure": {"method": "A learned potential's quench, relaxed in r²SCAN by VASP.", "cubic_cell_side_angstrom": 11.324, "positions_angstrom": {"Mo": [[8.63, 6.16, 5.21], [4.88, 8.05, 8.44], [1.73, 5.36, 6.7], [1.32, 1.14, 9.23], [5.72, 8.89, 1.29], [6.82, 2.42, 2.58], [10.57, 6.15, 0.51], [1.92, 11.19, 2.45], [10.69, 2.98, 7.78], [3.06, 0.58, 11.32], [0.48, 7.99, 9.85], [7.01, 7.63, 3.38], [6.76, 0.09, 1.08], [3.04, 9.77, 9.35], [4.29, 9.18, 3.53], [8.62, 4.9, 10.64], [5.99, 1.68, 7.24], [9.06, 8.67, 4.99], [3.71, 7.61, 10.75], [9.02, 7.34, 9.59], [10.01, 7.56, 2.76], [8.98, 5.34, 8.0], [6.55, 6.01, 7.7], [10.91, 7.45, 7.22], [7.95, 5.16, 2.26], [9.99, 8.91, 0.18], [10.64, 4.53, 5.69], [6.29, 3.81, 9.24], [0.3, 1.44, 0.85], [8.22, 2.31, 0.09], [4.19, 4.43, 11.08], [4.31, 1.35, 9.15], [5.28, 6.33, 1.42], [3.99, 5.56, 8.7], [4.53, 0.23, 2.4], [6.35, 6.49, 10.35], [11.08, 0.46, 7.11], [8.01, 7.27, 0.94], [2.26, 7.55, 7.91], [0.36, 9.42, 5.75], [1.26, 2.66, 6.05], [0.74, 10.57, 10.88], [0.06, 5.51, 8.92], [10.88, 10.52, 2.52], [9.44, 11.04, 4.96], [7.39, 1.55, 5.08], [9.27, 0.02, 0.14], [8.48, 9.73, 2.26], [9.02, 1.24, 2.67], [1.22, 8.42, 0.94], [7.44, 10.34, 6.68], [8.06, 3.51, 6.6], [5.34, 2.0, 0.16], [4.9, 11.21, 5.43], [6.77, 10.56, 3.9], [10.49, 5.09, 3.15]], "Nb": [[2.4, 3.47, 8.5], [3.01, 2.68, 2.18], [6.02, 8.13, 5.76], [2.54, 7.29, 4.78], [9.66, 9.85, 8.55], [2.63, 0.09, 6.98], [6.36, 4.86, 4.88], [7.19, 0.43, 9.39], [3.6, 4.21, 4.84], [1.89, 5.68, 11.12], [0.2, 2.4, 3.41], [11.16, 3.47, 10.5]], "Ni": [[4.27, 6.31, 6.32], [2.78, 1.37, 4.36], [8.71, 1.06, 7.33], [3.65, 9.01, 6.4], [7.02, 9.01, 8.79], [5.07, 4.02, 6.99], [7.57, 9.45, 10.93], [6.51, 4.2, 0.53], [3.76, 2.17, 6.41], [0.93, 4.07, 1.53], [1.41, 4.71, 4.08], [9.98, 2.05, 5.39], [3.08, 5.2, 2.31], [2.28, 2.89, 11.03], [1.11, 6.45, 2.4], [10.1, 1.07, 9.52], [5.16, 4.16, 2.61], [4.67, 6.44, 3.84], [1.16, 8.72, 3.34], [9.87, 3.46, 1.47], [0.89, 9.8, 8.16], [8.32, 7.87, 7.18], [3.26, 7.59, 2.06], [0.07, 6.87, 4.8], [5.16, 10.55, 7.91], [8.54, 2.82, 9.03], [0.64, 0.4, 4.78], [5.01, 2.18, 4.24], [3.33, 9.71, 0.81], [2.5, 10.27, 4.71], [8.71, 3.58, 4.04], [5.22, 10.37, 10.45]]}}, "density": {"method": "The volume that VASP's r²SCAN gave after the learned potential's quench.", "known_error": "Against 31 measured amorphous metals it was 3% high on average, and its root-mean-square error in a change was 9%.", "g_per_cm3": 9.57}, "resistivity": {"method": "Calculated by the Kubo–Greenwood formula, in r²SCAN without spin, by our plane-wave PAW DFT code, at 500 eV on a shifted 3×3×3 mesh. The formula's delta function is broadened to a half-width of 0.1 eV at 1/e of its height. The conductivity is averaged over the axes. The structure is VASP's relaxed one, with no thermal motion, so the temperature enters only by the Fermi function. Spin–orbit coupling, localisation beyond the cell, and a real sample's impurities, voids and surfaces are left out.", "known_error": "It narrowly missed our bar on 93 measured amorphous metals with under 40% of Mn, Fe and Co. It was about 10% low on average, and the root-mean-square error of the logarithm was 26% (32% among films), against 53% for one constant. By a split made afterwards, the 71 that are based on transition metals give 21% against 28%, with 83% of clearly different pairs in the right order, where our bar is 85%. All ten that measure over 300 µΩ cm came out at 0.4 to 0.7 of that. Only one of the 93 held nitrogen, and none was a boride or phosphide of an early transition metal.", "at_300_k_microohm_cm": 115.0, "at_other_broadenings_microohm_cm": {"0.05 eV": 115.0, "0.2 eV": 113.0, "0.4 eV": 111.0}, "notes_on_the_results": {"cautions": ["Among the checked alloys that were calculated at 100 to 200 µΩ cm, one constant did as well as this method (22%), so a small difference from another such alloy may not be real."]}}, "density_of_states": {"method": "Our sums over the same levels, in r²SCAN without spin, by our plane-wave PAW DFT code, each broadened by exp(−x²/s²) with s = 0.15 eV, and counting both spins.", "known_error": "It wasn't checked against measurements. A measured Sommerfeld coefficient is larger than the bare one, by the electrons' coupling to vibrations and spins.", "at_the_fermi_level_per_ev_and_atom": 0.89}, "run_times": ["r²SCAN ground state and Kubo–Greenwood sums in our DFT code (100 atoms): 315 s on 16 vCPUs (AMD EPYC)."]}